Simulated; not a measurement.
{"material": "monolayer PdS₂ on Ti(0001)", "family": "contacts to monolayer semiconductors", "design": {"channel": "PdS2", "contact": "Ti", "face": null}, "system": "monolayer PdS₂ on Ti(0001)", "channel": "PdS₂", "contact": "Ti", "contact_structure": "hcp", "contact_face": "(0001)", "method": "One unstrained sheet on a slab of the contact, relaxed in r²SCAN+rVV10 by our DFT code, with 0.1 eV of Gaussian smearing, from a structure that the learned potential PET-MAD had chosen and relaxed. The free sheet's HSE06 band edges, with spin–orbit shifts from r²SCAN in VASP, are placed by the electrostatic potential at the sheet's innermost atoms. The values are the cells' weighted mean.", "check_against_measurements": {"summary": "Against published spectra of 18 monolayers on clean conductors (such as those of Bruix et al.), hole barriers were 0.20 eV off (root mean square, and 0.64 at worst), and the change from one channel to another 0.13 eV off, while three monolayer transistors' electron barriers (Xing et al. and Liu et al.) were 0.16 to 0.63 eV under the calculated ones. The change from one contact to another is much less sure: in those spectra it was 0.23 eV off, no better than predicting no change (0.20), and in devices, mostly of thicker flakes that were calculated as one sheet, it was 0.34 eV off against 0.42, a gain that rests on one laboratory's series, with only 5 of 14 large calculated changes measured at half their size or more. One more measured contact gave no result, as its relaxation didn't settle. A later comparison, with one spectrum each of MoSSe, WSSe, PtTe₂, phosphorene, arsenene and PbI₂ (such as that of Sakano et al.), was worse: their hole barriers were 0.38 eV off (0.73 for phosphorene), and a change of channel 0.41 eV, against 0.73 for predicting none. Beyond those, only the dichalcogenides of Mo and W, PtSe₂, InSe and GaSe were compared. The other properties, the metallic compounds and most of the other contacts weren't.", "properties": {"electron barrier": {"bar": "missed, with an error of 0.23 eV in a change of contact in spectra, against 0.20 for predicting no change, though it met the bar in devices and, over all the spectra, for a change of channel", "least_change_taken_as_resolved": "0.45 eV"}, "hole barrier": {"bar": "missed, with an error of 0.23 eV in a change of contact in spectra, against 0.20 for predicting no change, though it met the bar in devices and, over all the spectra, for a change of channel", "least_change_taken_as_resolved": "0.45 eV"}}, "failed": {"a barrier's change between two contacts, against spectra": "an error in a change of 0.23 eV, against a bar of 0.40 and 0.20 for predicting no change, though it beat that against devices"}}, "limits": "This is an ideal, clean and static contact to an undoped sheet, unlike a metal that is evaporated straight onto one. The free sheet's edges are moved rigidly, which leaves out the contact's screening of the gap and the mixing of their states. Barriers read from transistors can be far lower. Only pure Fe, Co and Ni have spin, and no charge density wave is looked for, though a contact's free top layer can relax into one. The sheet can shift one thin slab's work function by up to about 0.3 eV.", "caution": "Some of these results are doubtful; see the notes after them.", "definitions": "The electron barrier is the sheet's conduction edge less the Fermi level, and the hole barrier the Fermi level less its valence edge. The spacing is between the two facing planes of atoms. The work of separation parts the two without letting either relax.", "free_sheet": {"structure": "pentagonal", "lattice_A": [5.407, 5.526], "ionisation_energy_eV": 6.224, "electron_affinity_eV": 3.987}, "values": {"electron_barrier_eV": 1.34, "hole_barrier_eV": 0.897, "work_function_of_slab_underside_eV": 4.611, "vacuum_level_change_on_adding_sheet_eV": 0.785, "rigid_work_of_separation_J_per_m2": 7.402, "spacing_between_outer_planes_A": 1.453}, "cells": [{"contact_thickness": "4 planes", "contact_strains": [0.0278, -0.021], "area_A2": 179.28, "weight": 0.5, "values": {"electron_barrier_eV": 1.351, "hole_barrier_eV": 0.886, "work_function_of_slab_underside_eV": 4.611, "vacuum_level_change_on_adding_sheet_eV": 0.742, "rigid_work_of_separation_J_per_m2": 7.442, "spacing_between_outer_planes_A": 1.449}, "largest_force_eV_per_A": 0.031, "structure_from_learned_potential": {"cell_A": [[-10.814, 0.0, 0.0], [-5.407, -16.578, 0.0], [0.0, 0.0, 25.637]], "symbols": ["S", "S", "Pd", "Pd", "S", "S", "S", "S", "Pd", "Pd", "S", "S", "S", "S", "Pd", "Pd", "S", "S", "S", "S", "Pd", "Pd", "S", "S", "S", "S", "Pd", "Pd", "S", "S", "S", "S", "Pd", "Pd", "S", "S", "Ti", "Ti", "Ti", "Ti", "Ti", "Ti", "Ti", "Ti", "Ti", "Ti", "Ti", "Ti", "Ti", "Ti", "Ti", "Ti", "Ti", "Ti", "Ti", "Ti", "Ti", "Ti", "Ti", "Ti", "Ti", "Ti", "Ti", "Ti", "Ti", "Ti", "Ti", "Ti", "Ti", "Ti", "Ti", "Ti", "Ti", "Ti", "Ti", "Ti", "Ti", "Ti", "Ti", "Ti", "Ti", "Ti", "Ti", "Ti", "Ti", "Ti", "Ti", "Ti", "Ti", "Ti", "Ti", "Ti", "Ti", "Ti", "Ti", "Ti", "Ti", "Ti", "Ti", "Ti", "Ti", "Ti", "Ti", "Ti", "Ti", "Ti", "Ti", "Ti", "Ti", "Ti", "Ti", "Ti", "Ti", "Ti", "Ti", "Ti", "Ti", "Ti", "Ti", "Ti", "Ti", "Ti", "Ti", "Ti", "Ti", "Ti", "Ti", "Ti", "Ti", "Ti", "Ti", "Ti"], "positions_A": [[-20.611, -13.855, 18.235], [-19.537, -12.139, 18.069], [-18.452, -12.497, 15.953], [-13.2, -10.648, 16.339], [-16.605, -10.798, 15.498], [-14.134, -12.693, 15.468], [-19.404, -8.87, 16.56], [-16.772, -5.347, 15.679], [-17.206, -8.502, 16.205], [-14.68, -5.824, 16.589], [-14.582, -3.406, 13.518], [-15.022, -7.93, 15.607], [-14.009, -14.782, 18.21], [-13.08, -11.843, 18.49], [-12.182, -13.665, 17.326], [-10.094, -10.597, 16.858], [-11.658, -8.947, 15.673], [-10.917, -12.316, 15.464], [-11.84, -10.278, 18.637], [-13.057, -6.09, 18.29], [-12.144, -6.775, 16.074], [-8.196, -4.221, 15.919], [-11.654, -4.537, 15.497], [-9.219, -6.283, 15.553], [-13.795, -4.178, 18.077], [-12.694, -0.988, 18.332], [-12.232, -2.867, 16.97], [-9.424, 0.227, 16.732], [-11.195, 1.674, 15.791], [-10.579, -1.627, 15.687], [-8.079, -2.965, 17.931], [-7.832, -0.949, 17.933], [-7.103, -1.786, 15.78], [-3.609, 1.824, 16.115], [-6.617, 1.38, 15.449], [-4.182, -0.565, 15.629], [-8.846, -2.229, 13.96], [-5.678, -1.541, 13.814], [-1.848, -0.172, 16.288], [-0.055, -0.045, 13.875], [-9.807, -4.819, 13.8], [-6.661, -4.055, 13.824], [-2.857, -0.888, 13.673], [-1.015, -2.774, 13.908], [-10.504, -7.623, 13.925], [-7.494, -6.868, 14.107], [-4.667, -6.249, 13.867], [-1.957, -5.595, 13.74], [-11.392, -10.502, 13.922], [-8.282, -9.825, 14.469], [-5.577, -9.009, 13.78], [-2.595, -8.426, 13.975], [-12.431, -13.314, 13.915], [-9.339, -12.61, 13.851], [-6.554, -11.893, 13.618], [-3.674, -11.098, 13.845], [-13.284, -16.197, 13.847], [-10.287, -15.392, 13.838], [-7.409, -14.623, 13.927], [-4.568, -13.92, 13.905], [-7.134, -2.533, 11.592], [-4.205, -1.842, 11.592], [-1.277, -1.151, 11.592], [-9.162, -0.46, 11.592], [-8.035, -5.296, 11.592], [-5.107, -4.605, 11.592], [-2.178, -3.914, 11.592], [-10.063, -3.224, 11.592], [-8.937, -8.059, 11.592], [-6.008, -7.368, 11.592], [-3.079, -6.677, 11.592], [-10.964, -5.987, 11.592], [-9.838, -10.822, 11.592], [-6.909, -10.131, 11.592], [-3.98, -9.44, 11.592], [-11.865, -8.75, 11.592], [-10.739, -13.585, 11.592], [-7.81, -12.894, 11.592], [-4.881, -12.203, 11.592], [-12.766, -11.513, 11.592], [-11.64, -16.348, 11.592], [-8.711, -15.657, 11.592], [-5.782, -14.966, 11.592], [-13.668, -14.276, 11.592], [-8.786, -2.072, 9.18], [-5.858, -1.382, 9.18], [-2.929, -0.691, 9.18], [0.0, 0.0, 9.18], [-9.688, -4.835, 9.18], [-6.759, -4.145, 9.18], [-3.83, -3.454, 9.18], [-0.901, -2.763, 9.18], [-10.589, -7.598, 9.18], [-7.66, -6.908, 9.18], [-4.731, -6.217, 9.18], [-1.802, -5.526, 9.18], [-11.49, -10.361, 9.18], [-8.561, -9.671, 9.18], [-5.632, -8.98, 9.18], [-2.704, -8.289, 9.18], [-12.391, -13.124, 9.18], [-9.462, -12.434, 9.18], [-6.533, -11.743, 9.18], [-3.605, -11.052, 9.18], [-13.292, -15.888, 9.18], [-10.363, -15.197, 9.18], [-7.435, -14.506, 9.18], [-4.506, -13.815, 9.18], [-7.134, -2.533, 7.0], [-4.205, -1.842, 7.0], [-1.277, -1.151, 7.0], [-9.162, -0.46, 7.0], [-8.035, -5.296, 7.0], [-5.107, -4.605, 7.0], [-2.178, -3.914, 7.0], [-10.063, -3.224, 7.0], [-8.937, -8.059, 7.0], [-6.008, -7.368, 7.0], [-3.079, -6.677, 7.0], [-10.964, -5.987, 7.0], [-9.838, -10.822, 7.0], [-6.909, -10.131, 7.0], [-3.98, -9.44, 7.0], [-11.865, -8.75, 7.0], [-10.739, -13.585, 7.0], [-7.81, -12.894, 7.0], [-4.881, -12.203, 7.0], [-12.766, -11.513, 7.0], [-11.64, -16.348, 7.0], [-8.711, -15.657, 7.0], [-5.782, -14.966, 7.0], [-13.668, -14.276, 7.0]]}, "structure_after_dft": {"cell_A": [[-10.814, 0.0, 0.0], [-5.407, -16.578, 0.0], [0.0, 0.0, 25.637]], "symbols": ["S", "S", "Pd", "Pd", "S", "S", "S", "S", "Pd", "Pd", "S", "S", "S", "S", "Pd", "Pd", "S", "S", "S", "S", "Pd", "Pd", "S", "S", "S", "S", "Pd", "Pd", "S", "S", "S", "S", "Pd", "Pd", "S", "S", "Ti", "Ti", "Ti", "Ti", "Ti", "Ti", "Ti", "Ti", "Ti", "Ti", "Ti", "Ti", "Ti", "Ti", "Ti", "Ti", "Ti", "Ti", "Ti", "Ti", "Ti", "Ti", "Ti", "Ti", "Ti", "Ti", "Ti", "Ti", "Ti", "Ti", "Ti", "Ti", "Ti", "Ti", "Ti", "Ti", "Ti", "Ti", "Ti", "Ti", "Ti", "Ti", "Ti", "Ti", "Ti", "Ti", "Ti", "Ti", "Ti", "Ti", "Ti", "Ti", "Ti", "Ti", "Ti", "Ti", "Ti", "Ti", "Ti", "Ti", "Ti", "Ti", "Ti", "Ti", "Ti", "Ti", "Ti", "Ti", "Ti", "Ti", "Ti", "Ti", "Ti", "Ti", "Ti", "Ti", "Ti", "Ti", "Ti", "Ti", "Ti", "Ti", "Ti", "Ti", "Ti", "Ti", "Ti", "Ti", "Ti", "Ti", "Ti", "Ti", "Ti", "Ti", "Ti", "Ti"], "positions_A": [[-20.327, -14.2, 18.156], [-19.225, -12.465, 18.136], [-18.543, -12.619, 15.826], [-13.188, -11.16, 17.14], [-16.733, -10.694, 15.492], [-14.156, -12.726, 15.535], [-20.408, -8.879, 15.655], [-16.305, -4.192, 15.788], [-18.04, -8.524, 15.889], [-14.678, -5.691, 16.587], [-14.256, -3.426, 13.552], [-15.763, -7.528, 15.543], [-14.034, -14.837, 18.143], [-12.455, -12.343, 19.02], [-11.851, -14.164, 17.706], [-9.676, -10.79, 17.081], [-12.912, -9.464, 15.546], [-10.903, -12.155, 15.38], [-11.494, -10.597, 18.608], [-13.047, -6.39, 18.214], [-12.296, -7.112, 15.895], [-7.807, -3.404, 16.118], [-11.45, -4.892, 15.52], [-8.382, -5.669, 15.62], [-13.465, -4.39, 18.115], [-12.447, -1.228, 18.284], [-11.92, -3.118, 16.955], [-9.477, 0.192, 16.659], [-11.207, 1.602, 15.723], [-10.471, -1.738, 15.603], [-8.774, -2.905, 18.285], [-7.97, -1.112, 17.882], [-7.024, -0.921, 15.691], [-3.572, 1.616, 15.975], [-6.526, 1.445, 15.499], [-4.108, -0.81, 15.722], [-8.704, -2.136, 13.893], [-5.46, -2.356, 14.277], [-1.753, -0.332, 16.271], [-0.018, -0.09, 13.825], [-9.762, -4.984, 13.824], [-7.1, -4.39, 13.806], [-2.868, -0.914, 13.683], [-0.979, -2.842, 13.91], [-10.682, -7.678, 13.88], [-7.648, -7.046, 13.83], [-4.82, -5.816, 13.947], [-2.046, -5.529, 13.756], [-11.43, -10.416, 13.867], [-8.422, -9.904, 13.844], [-5.638, -9.026, 13.747], [-2.929, -8.18, 13.8], [-12.396, -13.246, 13.886], [-9.363, -12.694, 13.791], [-6.516, -11.964, 13.655], [-3.6, -11.041, 13.925], [-13.368, -16.034, 13.775], [-10.322, -15.549, 13.81], [-7.394, -14.734, 13.809], [-4.515, -13.949, 13.887], [-7.134, -2.533, 11.58], [-4.205, -1.842, 11.58], [-1.277, -1.151, 11.58], [-9.162, -0.46, 11.58], [-8.035, -5.296, 11.58], [-5.107, -4.605, 11.58], [-2.178, -3.914, 11.58], [-10.063, -3.224, 11.58], [-8.937, -8.059, 11.58], [-6.008, -7.368, 11.58], [-3.079, -6.677, 11.58], [-10.964, -5.987, 11.58], [-9.838, -10.822, 11.58], [-6.909, -10.131, 11.58], [-3.98, -9.44, 11.58], [-11.865, -8.75, 11.58], [-10.739, -13.585, 11.58], [-7.81, -12.894, 11.58], [-4.881, -12.203, 11.58], [-12.766, -11.513, 11.58], [-11.64, -16.348, 11.58], [-8.711, -15.657, 11.58], [-5.782, -14.966, 11.58], [-13.668, -14.276, 11.58], [-8.786, -2.072, 9.186], [-5.858, -1.382, 9.186], [-2.929, -0.691, 9.186], [0.0, 0.0, 9.186], [-9.688, -4.835, 9.186], [-6.759, -4.145, 9.186], [-3.83, -3.454, 9.186], [-0.901, -2.763, 9.186], [-10.589, -7.598, 9.186], [-7.66, -6.908, 9.186], [-4.731, -6.217, 9.186], [-1.802, -5.526, 9.186], [-11.49, -10.361, 9.186], [-8.561, -9.671, 9.186], [-5.632, -8.98, 9.186], [-2.704, -8.289, 9.186], [-12.391, -13.124, 9.186], [-9.462, -12.434, 9.186], [-6.533, -11.743, 9.186], [-3.605, -11.052, 9.186], [-13.292, -15.888, 9.186], [-10.363, -15.197, 9.186], [-7.435, -14.506, 9.186], [-4.506, -13.815, 9.186], [-7.134, -2.533, 7.038], [-4.205, -1.842, 7.038], [-1.277, -1.151, 7.038], [-9.162, -0.46, 7.038], [-8.035, -5.296, 7.038], [-5.107, -4.605, 7.038], [-2.178, -3.914, 7.038], [-10.063, -3.224, 7.038], [-8.937, -8.059, 7.038], [-6.008, -7.368, 7.038], [-3.079, -6.677, 7.038], [-10.964, -5.987, 7.038], [-9.838, -10.822, 7.038], [-6.909, -10.131, 7.038], [-3.98, -9.44, 7.038], [-11.865, -8.75, 7.038], [-10.739, -13.585, 7.038], [-7.81, -12.894, 7.038], [-4.881, -12.203, 7.038], [-12.766, -11.513, 7.038], [-11.64, -16.348, 7.038], [-8.711, -15.657, 7.038], [-5.782, -14.966, 7.038], [-13.668, -14.276, 7.038]]}}, {"contact_thickness": "5 planes", "contact_strains": [0.0278, -0.021], "area_A2": 179.28, "weight": 0.5, "values": {"electron_barrier_eV": 1.329, "hole_barrier_eV": 0.908, "work_function_of_slab_underside_eV": 4.61, "vacuum_level_change_on_adding_sheet_eV": 0.828, "rigid_work_of_separation_J_per_m2": 7.363, "spacing_between_outer_planes_A": 1.457}, "largest_force_eV_per_A": 0.04, "structure_from_learned_potential": {"cell_A": [[-10.814, 0.0, 0.0], [-5.407, -16.578, 0.0], [0.0, 0.0, 28.289]], "symbols": ["S", "S", "Pd", "Pd", "S", "S", "S", "S", "Pd", "Pd", "S", "S", "S", "S", "Pd", "Pd", "S", "S", "S", "S", "Pd", "Pd", "S", "S", "S", "S", "Pd", "Pd", "S", "S", "S", "S", "Pd", "Pd", "S", "S", "Ti", "Ti", "Ti", "Ti", "Ti", "Ti", "Ti", "Ti", "Ti", "Ti", "Ti", "Ti", "Ti", "Ti", "Ti", "Ti", "Ti", "Ti", "Ti", "Ti", "Ti", "Ti", "Ti", "Ti", "Ti", "Ti", "Ti", "Ti", "Ti", "Ti", "Ti", "Ti", "Ti", "Ti", "Ti", "Ti", "Ti", "Ti", "Ti", "Ti", "Ti", "Ti", "Ti", "Ti", "Ti", "Ti", "Ti", "Ti", "Ti", "Ti", "Ti", "Ti", "Ti", "Ti", "Ti", "Ti", "Ti", "Ti", "Ti", "Ti", "Ti", "Ti", "Ti", "Ti", "Ti", "Ti", "Ti", "Ti", "Ti", "Ti", "Ti", "Ti", "Ti", "Ti", "Ti", "Ti", "Ti", "Ti", "Ti", "Ti", "Ti", "Ti", "Ti", "Ti", "Ti", "Ti", "Ti", "Ti", "Ti", "Ti", "Ti", "Ti", "Ti", "Ti", "Ti", "Ti", "Ti", "Ti", "Ti", "Ti", "Ti", "Ti", "Ti", "Ti", "Ti", "Ti", "Ti", "Ti", "Ti", "Ti", "Ti", "Ti", "Ti", "Ti", "Ti", "Ti", "Ti", "Ti", "Ti", "Ti"], "positions_A": [[-26.114, -27.838, 20.655], [-25.702, -25.072, 21.286], [-24.584, -26.506, 19.459], [-21.238, -24.417, 18.556], [-24.837, -22.415, 17.841], [-23.319, -25.22, 17.825], [-26.462, -23.175, 21.289], [-25.751, -18.989, 20.586], [-24.696, -20.02, 18.276], [-20.73, -17.09, 18.4], [-23.725, -17.804, 17.989], [-21.739, -20.428, 17.767], [-22.59, -27.012, 20.818], [-20.912, -25.813, 20.457], [-20.604, -26.921, 18.257], [-16.069, -24.44, 19.402], [-17.758, -23.767, 17.84], [-15.558, -26.014, 17.745], [-20.792, -22.284, 19.076], [-18.9, -18.596, 18.087], [-18.816, -21.414, 18.426], [-16.366, -18.687, 18.671], [-16.519, -16.547, 15.7], [-16.703, -20.758, 17.769], [-20.692, -15.931, 20.524], [-20.152, -14.01, 20.332], [-19.521, -14.676, 18.099], [-16.833, -12.198, 19.375], [-18.839, -11.772, 17.77], [-16.576, -14.082, 17.989], [-15.495, -17.065, 20.114], [-14.337, -14.004, 20.548], [-13.764, -15.882, 19.104], [-10.9, -12.728, 19.143], [-12.777, -11.302, 18.04], [-12.048, -14.602, 18.074], [-9.004, -1.974, 16.216], [-5.861, -1.5, 16.196], [-2.954, -0.583, 16.234], [1.041, 2.095, 16.111], [-9.737, -4.797, 16.082], [-6.963, -4.254, 16.119], [-3.79, -3.385, 16.311], [-0.938, -2.572, 16.127], [-10.529, -7.626, 16.289], [-7.509, -6.979, 16.181], [-4.668, -6.03, 16.525], [-1.745, -5.54, 16.084], [-11.45, -10.496, 16.166], [-8.371, -9.897, 16.22], [-5.516, -9.128, 16.117], [-2.778, -8.434, 16.303], [-12.41, -13.164, 16.212], [-9.405, -12.637, 16.12], [-6.143, -12.059, 16.429], [-3.5, -11.226, 16.012], [-13.024, -15.988, 16.266], [-10.334, -15.296, 16.252], [-7.292, -14.61, 16.092], [-3.563, -13.045, 18.584], [-7.134, -2.533, 13.902], [-4.205, -1.842, 13.902], [-1.277, -1.151, 13.902], [-9.162, -0.46, 13.902], [-8.035, -5.296, 13.902], [-5.107, -4.605, 13.902], [-2.178, -3.914, 13.902], [-10.063, -3.224, 13.902], [-8.937, -8.059, 13.902], [-6.008, -7.368, 13.902], [-3.079, -6.677, 13.902], [-10.964, -5.987, 13.902], [-9.838, -10.822, 13.902], [-6.909, -10.131, 13.902], [-3.98, -9.44, 13.902], [-11.865, -8.75, 13.902], [-10.739, -13.585, 13.902], [-7.81, -12.894, 13.902], [-4.881, -12.203, 13.902], [-12.766, -11.513, 13.902], [-11.64, -16.348, 13.902], [-8.711, -15.657, 13.902], [-5.782, -14.966, 13.902], [-13.668, -14.276, 13.902], [-8.786, -2.072, 11.562], [-5.858, -1.382, 11.562], [-2.929, -0.691, 11.562], [0.0, 0.0, 11.562], [-9.688, -4.835, 11.562], [-6.759, -4.145, 11.562], [-3.83, -3.454, 11.562], [-0.901, -2.763, 11.562], [-10.589, -7.598, 11.562], [-7.66, -6.908, 11.562], [-4.731, -6.217, 11.562], [-1.802, -5.526, 11.562], [-11.49, -10.361, 11.562], [-8.561, -9.671, 11.562], [-5.632, -8.98, 11.562], [-2.704, -8.289, 11.562], [-12.391, -13.124, 11.562], [-9.462, -12.434, 11.562], [-6.533, -11.743, 11.562], [-3.605, -11.052, 11.562], [-13.292, -15.888, 11.562], [-10.363, -15.197, 11.562], [-7.435, -14.506, 11.562], [-4.506, -13.815, 11.562], [-7.134, -2.533, 9.173], [-4.205, -1.842, 9.173], [-1.277, -1.151, 9.173], [-9.162, -0.46, 9.173], [-8.035, -5.296, 9.173], [-5.107, -4.605, 9.173], [-2.178, -3.914, 9.173], [-10.063, -3.224, 9.173], [-8.937, -8.059, 9.173], [-6.008, -7.368, 9.173], [-3.079, -6.677, 9.173], [-10.964, -5.987, 9.173], [-9.838, -10.822, 9.173], [-6.909, -10.131, 9.173], [-3.98, -9.44, 9.173], [-11.865, -8.75, 9.173], [-10.739, -13.585, 9.173], [-7.81, -12.894, 9.173], [-4.881, -12.203, 9.173], [-12.766, -11.513, 9.173], [-11.64, -16.348, 9.173], [-8.711, -15.657, 9.173], [-5.782, -14.966, 9.173], [-13.668, -14.276, 9.173], [-8.786, -2.072, 7.0], [-5.858, -1.382, 7.0], [-2.929, -0.691, 7.0], [0.0, 0.0, 7.0], [-9.688, -4.835, 7.0], [-6.759, -4.145, 7.0], [-3.83, -3.454, 7.0], [-0.901, -2.763, 7.0], [-10.589, -7.598, 7.0], [-7.66, -6.908, 7.0], [-4.731, -6.217, 7.0], [-1.802, -5.526, 7.0], [-11.49, -10.361, 7.0], [-8.561, -9.671, 7.0], [-5.632, -8.98, 7.0], [-2.704, -8.289, 7.0], [-12.391, -13.124, 7.0], [-9.462, -12.434, 7.0], [-6.533, -11.743, 7.0], [-3.605, -11.052, 7.0], [-13.292, -15.888, 7.0], [-10.363, -15.197, 7.0], [-7.435, -14.506, 7.0], [-4.506, -13.815, 7.0]]}, "structure_after_dft": {"cell_A": [[-10.814, 0.0, 0.0], [-5.407, -16.578, 0.0], [0.0, 0.0, 28.289]], "symbols": ["S", "S", "Pd", "Pd", "S", "S", "S", "S", "Pd", "Pd", "S", "S", "S", "S", "Pd", "Pd", "S", "S", "S", "S", "Pd", "Pd", "S", "S", "S", "S", "Pd", "Pd", "S", "S", "S", "S", "Pd", "Pd", "S", "S", "Ti", "Ti", "Ti", "Ti", "Ti", "Ti", "Ti", "Ti", "Ti", "Ti", "Ti", "Ti", "Ti", "Ti", "Ti", "Ti", "Ti", "Ti", "Ti", "Ti", "Ti", "Ti", "Ti", "Ti", "Ti", "Ti", "Ti", "Ti", "Ti", "Ti", "Ti", "Ti", "Ti", "Ti", "Ti", "Ti", "Ti", "Ti", "Ti", "Ti", "Ti", "Ti", "Ti", "Ti", "Ti", "Ti", "Ti", "Ti", "Ti", "Ti", "Ti", "Ti", "Ti", "Ti", "Ti", "Ti", "Ti", "Ti", "Ti", "Ti", "Ti", "Ti", "Ti", "Ti", "Ti", "Ti", "Ti", "Ti", "Ti", "Ti", "Ti", "Ti", "Ti", "Ti", "Ti", "Ti", "Ti", "Ti", "Ti", "Ti", "Ti", "Ti", "Ti", "Ti", "Ti", "Ti", "Ti", "Ti", "Ti", "Ti", "Ti", "Ti", "Ti", "Ti", "Ti", "Ti", "Ti", "Ti", "Ti", "Ti", "Ti", "Ti", "Ti", "Ti", "Ti", "Ti", "Ti", "Ti", "Ti", "Ti", "Ti", "Ti", "Ti", "Ti", "Ti", "Ti", "Ti", "Ti", "Ti", "Ti"], "positions_A": [[-26.092, -28.1, 20.452], [-25.686, -25.234, 21.158], [-24.594, -26.58, 19.431], [-20.815, -24.506, 18.27], [-24.496, -22.182, 18.002], [-23.421, -25.158, 17.807], [-26.048, -23.26, 21.073], [-25.442, -19.158, 20.594], [-24.582, -19.909, 18.326], [-20.684, -17.044, 18.2], [-24.02, -17.693, 17.818], [-21.467, -19.311, 17.946], [-22.414, -27.027, 20.764], [-20.756, -25.933, 20.24], [-20.812, -27.128, 18.155], [-16.197, -24.562, 19.4], [-17.805, -23.85, 17.827], [-15.73, -26.083, 17.726], [-21.302, -22.192, 18.26], [-18.325, -18.117, 18.088], [-19.122, -21.415, 18.179], [-16.284, -18.835, 18.935], [-16.151, -16.634, 15.818], [-16.749, -20.926, 17.988], [-21.368, -16.314, 20.365], [-20.552, -14.469, 20.355], [-19.698, -14.563, 18.068], [-16.904, -12.276, 19.404], [-18.894, -11.778, 17.787], [-16.612, -14.083, 17.942], [-15.3, -17.24, 20.385], [-14.201, -14.076, 20.607], [-13.724, -15.948, 19.254], [-11.008, -12.954, 19.008], [-12.78, -11.507, 17.991], [-12.173, -14.742, 17.922], [-9.07, -2.074, 16.084], [-5.949, -1.391, 16.127], [-2.907, -0.63, 16.09], [0.933, 2.527, 15.947], [-9.682, -4.86, 16.187], [-6.664, -4.326, 16.526], [-3.772, -3.404, 16.2], [-0.961, -2.71, 16.255], [-10.615, -7.737, 16.15], [-7.674, -6.966, 16.149], [-4.58, -6.262, 16.098], [-1.72, -5.587, 16.089], [-11.514, -10.579, 16.095], [-8.486, -9.873, 16.232], [-5.583, -9.127, 16.129], [-2.782, -8.457, 16.188], [-12.497, -13.215, 16.126], [-9.473, -12.699, 16.15], [-6.302, -11.937, 16.261], [-3.538, -11.206, 16.033], [-13.459, -15.948, 16.179], [-10.431, -15.317, 16.168], [-7.34, -14.725, 16.105], [-3.622, -13.157, 18.618], [-7.134, -2.533, 13.885], [-4.205, -1.842, 13.885], [-1.277, -1.151, 13.885], [-9.162, -0.46, 13.885], [-8.035, -5.296, 13.885], [-5.107, -4.605, 13.885], [-2.178, -3.914, 13.885], [-10.063, -3.224, 13.885], [-8.937, -8.059, 13.885], [-6.008, -7.368, 13.885], [-3.079, -6.677, 13.885], [-10.964, -5.987, 13.885], [-9.838, -10.822, 13.885], [-6.909, -10.131, 13.885], [-3.98, -9.44, 13.885], [-11.865, -8.75, 13.885], [-10.739, -13.585, 13.885], [-7.81, -12.894, 13.885], [-4.881, -12.203, 13.885], [-12.766, -11.513, 13.885], [-11.64, -16.348, 13.885], [-8.711, -15.657, 13.885], [-5.782, -14.966, 13.885], [-13.668, -14.276, 13.885], [-8.786, -2.072, 11.584], [-5.858, -1.382, 11.584], [-2.929, -0.691, 11.584], [0.0, 0.0, 11.584], [-9.688, -4.835, 11.584], [-6.759, -4.145, 11.584], [-3.83, -3.454, 11.584], [-0.901, -2.763, 11.584], [-10.589, -7.598, 11.584], [-7.66, -6.908, 11.584], [-4.731, -6.217, 11.584], [-1.802, -5.526, 11.584], [-11.49, -10.361, 11.584], [-8.561, -9.671, 11.584], [-5.632, -8.98, 11.584], [-2.704, -8.289, 11.584], [-12.391, -13.124, 11.584], [-9.462, -12.434, 11.584], [-6.533, -11.743, 11.584], [-3.605, -11.052, 11.584], [-13.292, -15.888, 11.584], [-10.363, -15.197, 11.584], [-7.435, -14.506, 11.584], [-4.506, -13.815, 11.584], [-7.134, -2.533, 9.214], [-4.205, -1.842, 9.214], [-1.277, -1.151, 9.214], [-9.162, -0.46, 9.214], [-8.035, -5.296, 9.214], [-5.107, -4.605, 9.214], [-2.178, -3.914, 9.214], [-10.063, -3.224, 9.214], [-8.937, -8.059, 9.214], [-6.008, -7.368, 9.214], [-3.079, -6.677, 9.214], [-10.964, -5.987, 9.214], [-9.838, -10.822, 9.214], [-6.909, -10.131, 9.214], [-3.98, -9.44, 9.214], [-11.865, -8.75, 9.214], [-10.739, -13.585, 9.214], [-7.81, -12.894, 9.214], [-4.881, -12.203, 9.214], [-12.766, -11.513, 9.214], [-11.64, -16.348, 9.214], [-8.711, -15.657, 9.214], [-5.782, -14.966, 9.214], [-13.668, -14.276, 9.214], [-8.786, -2.072, 7.063], [-5.858, -1.382, 7.063], [-2.929, -0.691, 7.063], [0.0, 0.0, 7.063], [-9.688, -4.835, 7.063], [-6.759, -4.145, 7.063], [-3.83, -3.454, 7.063], [-0.901, -2.763, 7.063], [-10.589, -7.598, 7.063], [-7.66, -6.908, 7.063], [-4.731, -6.217, 7.063], [-1.802, -5.526, 7.063], [-11.49, -10.361, 7.063], [-8.561, -9.671, 7.063], [-5.632, -8.98, 7.063], [-2.704, -8.289, 7.063], [-12.391, -13.124, 7.063], [-9.462, -12.434, 7.063], [-6.533, -11.743, 7.063], [-3.605, -11.052, 7.063], [-13.292, -15.888, 7.063], [-10.363, -15.197, 7.063], [-7.435, -14.506, 7.063], [-4.506, -13.815, 7.063]]}}], "notes_on_the_results": {"notes": ["in the first cell, the contact's top atoms have rearranged, by up to 2.71 Å over the learned potential's relaxation and DFT's, while the slab's underside was held flat, so the barriers and the step in the vacuum level include any change that this makes in the contact", "in the first cell, the atoms of the sheet's lowest plane lie from −0.39 to 1.78 Å over the contact's top plane, and the barriers are means over places that differ by up to 0.74 eV", "in the second cell, the contact's top atoms have rearranged, by up to 2.65 Å over the learned potential's relaxation and DFT's, while the slab's underside was held flat, so the barriers and the step in the vacuum level include any change that this makes in the contact", "in the second cell, the atoms of the sheet's lowest plane lie from −0.44 to 1.74 Å over the contact's top plane, and the barriers are means over places that differ by up to 0.51 eV", "a bond in the sheet has changed by over 10%, so the barriers only say where the free sheet's edges would lie"]}, "run_times": ["starting structure from the learned potential PET-MAD, 2 runs (132 to 156 atoms): 181 to 197 s each on 16 vCPUs (AMD EPYC).", "r²SCAN+rVV10 relaxation in our DFT code, 5 runs (132 to 156 atoms): 652 to 4,726 s each on 60 vCPUs (AMD EPYC).", "r²SCAN+rVV10 single point in our DFT code, 2 runs (132 to 156 atoms): 181 to 264 s each on 60 vCPUs (AMD EPYC).", "r²SCAN+rVV10 single points on the whole and its two parts in our DFT code, 2 runs (132 to 156 atoms): 379 to 923 s each on 60 vCPUs (AMD EPYC)."]}